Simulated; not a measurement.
{"formula": "Pb2SBr2", "space_group": "Cmcm", "property": "electric field gradients and quadrupole couplings", "method": {"name": "r²SCAN+rVV10", "program": "dft", "known_error": "In our tests on 74 crystals, 83 quadrupole couplings of various elements lay typically 10% from the measured ones, and within 25% four times in five, though small ones can be far off."}, "notes": ["The gradients are for atoms at rest. Vzz is the tensor's principal value of largest size. A coupling is the size of eQVzz/h, for the isotope's tabulated quadrupole moment Q (Stone, IAEA, INDC(NDS)-0833, 2021). A site's number counts its element's sites in the structure's order.", "Spin–orbit coupling is left out, which can move the gradients at and beside Pb. In our tests it moved some heavy elements' by next to nothing, and Bi's in Bi₂Se₃ by over half.", "We haven't compared a gradient at Pb1 and Pb2 with measurement, so the known error doesn't cover it.", "The remaining notes are on the crystal's structure and ground state.", "Without spin–orbit coupling, the gap in r²SCAN+rVV10 of a compound of Pb, Bi or Po can be far wider than the real one, as it is in PbTe and Bi₂Te₃.", "With spin–orbit coupling a gap in r²SCAN+rVV10 is usually too narrow, so it needn't be nearer the real one than the gap without."], "values": {"sites": {"Pb1": {"Vzz_1e21_V_per_m2": -29.2, "asymmetry": 0.02}, "Pb2": {"Vzz_1e21_V_per_m2": 46.2, "asymmetry": 0.03}, "S": {"Vzz_1e21_V_per_m2": 2.96, "asymmetry": 0.68, "isotope": "33S", "quadrupole_coupling_size_MHz": 4.96, "highest_NQR_line_MHz": 2.67}, "Br": {"Vzz_1e21_V_per_m2": -7.4, "asymmetry": 0.69, "Vzz_axis": "at 81° to its shortest bond (to Pb)", "isotope": "79Br", "quadrupole_coupling_size_MHz": 55.2, "highest_NQR_line_MHz": 29.7}}}, "structure": {"cell": {"a": 4.23, "b": 14.122, "c": 10.349}, "sites": [["Pb", "4a", 0, 0, 0], ["Pb", "4c", 0, 0.2895, 0.25], ["S", "4c", 0, 0.9122, 0.25], ["Br", "8f", 0, 0.3508, 0.5603]], "relaxed_in": "r²SCAN+rVV10", "starting_structure": "a calculated one, made by putting other elements into a structure from the Materials Project or the Crystallography Open Database and relaxing it with the learned potential PET-OMat"}, "ground_state": {"method": "r²SCAN+rVV10", "program": "dft", "energy_above_hull_meV_per_atom": 29, "magnetic_order": "none"}, "notes_on_the_results": {"notes": ["By Löwdin's projections, Br's p orbital along the axis of Vzz holds 1.85 electrons, and the two across it 1.77 each on average. These counts move charge from anions to cations, so they compare only between sites with like neighbours, and to about 0.03 electron. In our tests an imbalance of under 0.2 electron followed the gradient poorly."]}, "run_times": {"this_property": ["r²SCAN+rVV10 single point with electric field gradients (10 atoms, 144 k-points): 16 s on 4 vCPUs (AMD EPYC).", "r²SCAN+rVV10 single point (10 atoms, 144 k-points): 35 s on 4 vCPUs (Intel Xeon).", "Together these used 3.4 vCPU-minutes."]}}